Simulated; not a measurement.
{"formula": "Zr3GeTe3", "space_group": "I4_132", "property": "electric field gradients and quadrupole couplings", "method": {"name": "r²SCAN+rVV10", "program": "dft", "known_error": "In our tests on 74 crystals, 83 quadrupole couplings of various elements lay typically 10% from the measured ones, and within 25% four times in five, though small ones can be far off."}, "notes": ["The gradients are for atoms at rest. Vzz is the tensor's principal value of largest size. A coupling is the size of eQVzz/h, for the isotope's tabulated quadrupole moment Q (Stone, IAEA, INDC(NDS)-0833, 2021).", "Spin–orbit coupling is left out, which can move the gradients at and beside Te. In our tests it moved some heavy elements' by next to nothing, and Bi's in Bi₂Se₃ by over half."], "caution": "Some of these results are doubtful; see the notes after them.", "values": {"sites": {"Zr": {"Vzz_1e21_V_per_m2": 1.72, "asymmetry": 0.39, "isotope": "91Zr", "quadrupole_coupling_size_MHz": 7.32, "highest_NQR_line_MHz": 2.13}, "Ge": {"Vzz_1e21_V_per_m2": 0.32, "asymmetry": 0.0, "Vzz_axis": "along ⟨111⟩", "isotope": "73Ge", "quadrupole_coupling_size_MHz": 1.51, "highest_NQR_line_MHz": 0.251}, "Te": {"Vzz_1e21_V_per_m2": 7.64, "asymmetry": 0.01}}}, "structure": {"cell": {"a": 11.284}, "sites": [["Zr", "24g", 0.125, 0.1133, 0.3633], ["Ge", "8a", 0.125, 0.125, 0.125], ["Te", "24h", 0.125, 0.3826, 0.8674]], "relaxed_in": "r²SCAN+rVV10", "starting_structure": "a calculated one from the Alexandria database"}, "ground_state": {"method": "r²SCAN+rVV10", "program": "dft", "energy_above_hull_meV_per_atom": 0, "magnetic_order": "none"}, "notes_on_the_results": {"notes": ["Among the atoms of Ge, Vzz lies along 4 different directions.", "By Löwdin's projections, Ge's p orbital along the axis of Vzz holds 1.11 electrons, and the two across it 1.10 each on average. These counts move charge from anions to cations, so they compare only between sites with like neighbours, and to about 0.03 electron. In our tests an imbalance of under 0.2 electron followed the gradient poorly.", "At Zr and Te, a coarser mesh of k-points may change the gradient by up to a quarter, or by 0.04 × 10²¹ V/m² where it is small."]}, "run_times": {"this_property": ["r²SCAN+rVV10 single point with electric field gradients, 2 runs (28 atoms): 36 s (6×6×6 k-mesh) and 46 s (5×5×5 k-mesh) on 16 vCPUs (Intel Xeon).", "r²SCAN+rVV10 single point (28 atoms, 5×5×5 k-mesh): 38 s on 16 vCPUs (Intel Xeon).", "Together these used 32 vCPU-minutes."]}}